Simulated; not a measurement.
{"formula": "Na2HgO2", "space_group": "I4/mmm", "property": "phonon spectrum", "method": {"name": "harmonic phonons by finite displacements in r²SCAN", "program": "The DFT code for the forces and phonopy 4.13 for the interpolation, with our own scripts for the force constants and sums", "known_error": "In our tests of r²SCAN on insulators without moments, the highest optical frequency at Γ, without any longitudinal shift, was typically 1.3% from the measured one (91 crystals) and the entropy at 298 K 1.2% (62), with nine in ten within about 6 and 4%, but one soft polar mode was 30% too low."}, "notes": ["The force constants are from frozen waves at 13 distinct wavevectors, on a superlattice that is at least 13 Å across.", "The LO–TO splitting is from Born charges and ε∞ found by perturbation theory with r²SCAN.", "The optical frequencies at Γ are without the shift of the longitudinal modes.", "The sums over the modes are given whether or not the crystal survives to each temperature, and leave out anharmonicity and thermal expansion.", "An instability between the calculated wavevectors could be missed, as could a weak one to a uniform strain.", "The Debye temperature is that of a Debye spectrum with the same mean frequency, and can lie far from the usual one, which rests on the sound waves.", "The dispersion's lines are in the reciprocal axes of the conventional cell, and run from Γ up to the wave that doubles the primitive cell. A point with * is interpolated, which is least sure for the lowest branches, and can make a real mode imaginary. At ζ = 0 the longitudinal modes have their shift for that direction.", "Wavevectors q are in the reciprocal axes of the conventional cell.", "The values leave out spin–orbit coupling.", "The remaining notes are on the crystal's structure and ground state.", "The gap in r²SCAN is typically 20 to 30% too narrow, by our tests."], "caution": "The crystal's structure or ground state is in some doubt; see the notes after the results.", "values": {"has_imaginary_modes": false, "highest_frequency_cm-1": 709, "optical_frequencies_at_gamma_cm-1": [111, 111, 119, 119, 214, 238, 238, 238, 264, 264, 615, 632], "highest_longitudinal_frequency_at_gamma_cm-1": 709, "frequencies_at_zone_boundary_cm-1": {"q = (0, 0, 1)": [44, 44, 46, 46, 98, 153, 153, 228, 228, 231, 237, 270, 270, 641, 702], "q = (1/2, 0, 1/2)": [53, 66, 82, 164, 170, 172, 182, 183, 234, 249, 256, 306, 333, 606, 630], "q = (1/2, 1/2, 0)": [63, 69, 75, 174, 180, 200, 201, 242, 242, 273, 280, 311, 316, 594, 616]}, "dispersion_cm-1": {"(ζ, 0, 0)": {"ζ = 0": [0, 0, 0, 111, 111, 119, 122, 214, 238, 238, 238, 264, 347, 615, 632], "ζ = 1/4*": [40, 41, 61, 129, 137, 172, 178, 214, 218, 230, 252, 273, 352, 616, 622], "ζ = 1/2": [53, 72, 76, 164, 171, 172, 180, 184, 234, 246, 261, 301, 335, 606, 630], "ζ = 3/4*": [50, 64, 91, 94, 150, 163, 176, 211, 222, 228, 255, 284, 315, 612, 672], "ζ = 1": [44, 44, 46, 46, 98, 153, 153, 228, 228, 231, 237, 270, 270, 641, 702]}, "(ζ, ζ, 0)": {"ζ = 0": [0, 0, 0, 111, 111, 119, 122, 214, 238, 238, 238, 264, 347, 615, 632], "ζ = 1/8*": [27, 36, 49, 132, 143, 146, 147, 201, 232, 243, 250, 271, 342, 615, 627], "ζ = 1/4": [48, 56, 65, 155, 169, 190, 197, 213, 230, 255, 255, 288, 329, 613, 614], "ζ = 3/8*": [59, 66, 72, 172, 172, 198, 212, 232, 244, 265, 271, 305, 317, 599, 615], "ζ = 1/2": [63, 69, 75, 174, 180, 200, 201, 242, 242, 273, 280, 311, 316, 594, 616]}, "(0, 0, ζ)": {"ζ = 0": [0, 0, 0, 111, 111, 119, 119, 238, 238, 238, 254, 264, 264, 632, 709], "ζ = 1/4*": [9, 9, 35, 98, 98, 131, 131, 236, 236, 238, 251, 265, 265, 634, 708], "ζ = 1/2": [19, 19, 66, 80, 80, 142, 142, 233, 233, 237, 244, 267, 267, 636, 706], "ζ = 3/4*": [31, 31, 62, 62, 89, 150, 150, 229, 229, 235, 237, 269, 269, 640, 703], "ζ = 1": [44, 44, 46, 46, 98, 153, 153, 228, 228, 231, 237, 270, 270, 641, 702]}}, "density_of_states": {"bin_width_cm-1": 40, "percent_of_modes": [1, 17, 4, 6, 18, 15, 14, 8, 4, 0, 0, 0, 0, 0, 2, 10, 2, 0]}, "mean_frequency_cm-1": 245, "mean_frequency_by_element_cm-1": {"Na": 200, "Hg": 92, "O": 366}, "debye_temperature_of_the_mean_frequency_K": 470, "widest_gap_cm-1": 242, "branch_groups": [{"branches": 13, "range_cm-1": [0, 352], "kinetic_energy_percent": {"Na": 46, "O": 32, "Hg": 22}}, {"branches": 2, "range_cm-1": [594, 709], "kinetic_energy_percent": {"O": 94}}], "zero_point_energy_meV_per_atom": 45.5, "vibrational_free_energy_meV_per_atom": {"50 K": 45, "100 K": 42, "200 K": 26, "298 K": 1, "600 K": -116, "1000 K": -329}, "vibrational_entropy_J_per_K_mol_atoms": {"50 K": 3.3, "100 K": 9.4, "200 K": 20.4, "298 K": 28.5, "600 K": 44.6, "1000 K": 57.0}, "isochoric_heat_capacity_J_per_K_mol_atoms": {"50 K": 5.6, "100 K": 12.4, "200 K": 19.0, "298 K": 21.6, "600 K": 24.0, "1000 K": 24.6}, "isochoric_specific_heat_at_298_K_J_per_g_K": 0.388, "mean_on_site_force_constant_N_per_m": {"Na": 57, "Hg": 251, "O": 158}, "rms_displacement_along_one_axis_at_298_K_Å": {"Na": 0.112, "Hg": 0.101, "O": 0.11}, "rms_displacement_along_one_axis_at_0_K_Å": {"Na": 0.063, "Hg": 0.036, "O": 0.063}, "rms_displacement_by_axis_at_298_K_Å": {"Na": {"c": 0.106, "perpendicular to c": 0.114}, "Hg": {"c": 0.09, "perpendicular to c": 0.106}, "O": {"c": 0.095, "perpendicular to c": 0.116}}}, "structure": {"cell": {"a": 3.388, "c": 13.296}, "sites": [["Na", "4e", 0, 0, 0.3229], ["Hg", "2a", 0, 0, 0], ["O", "4e", 0, 0, 0.1487]], "relaxed_in": "r²SCAN", "starting_structure": "a measured one from the Crystallography Open Database"}, "ground_state": {"method": "r²SCAN", "program": "dft", "energy_above_hull_meV_per_atom": 0, "magnetic_order": "none"}, "notes_on_the_results": {"notes": ["The zone's boundary is listed only where a wave doubles the cell. The softest mode there has 54% of its kinetic energy on Na and 46% on O, and moves the atoms mostly perpendicular to c.", "The remaining notes are on the crystal's structure and ground state.", "Learned potentials relaxed some other structures of this formula and put them higher, and DFT didn't calculate them, so one may still be lower."]}, "run_times": {"this_property": ["r²SCAN single point, 7 runs (5 atoms, 576 k-points): 8 to 25 s each on 4 vCPUs (AMD EPYC), summing to 2.3 min.", "r²SCAN single point, 49 runs: from 11 s (10 atoms, 288 k-points) to 35 s (20 atoms, 144 k-points) on 16 vCPUs, summing to 16 min.", "r²SCAN DFPT permittivity and Born charges with their ground state (5 atoms, 243 k-points, further k-points of its own for the field's response): 14 s on 4 vCPUs (AMD EPYC).", "phonopy, phonon spectrum and thermal properties from given force constants (5 atoms): 3 s on 4 vCPUs (Intel Xeon).", "phonopy, phonon density of states from given force constants (5 atoms): 2 s on 4 vCPUs (Intel Xeon).", "phonopy, phonon dispersion from given force constants (5 atoms): 2 s on 4 vCPUs (Intel Xeon).", "Together these used 4.6 vCPU-hours."]}}